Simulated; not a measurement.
{"formula": "Cs5PaSe5", "space_group": "C2", "property": "electric field gradients and quadrupole couplings", "method": {"name": "r²SCAN+rVV10", "program": "dft", "known_error": "In our tests on 74 crystals, 83 quadrupole couplings of various elements lay typically 10% from the measured ones, and within 25% four times in five, though small ones can be far off."}, "notes": ["The gradients are for atoms at rest. Vzz is the tensor's principal value of largest size. A coupling is the size of eQVzz/h, for the isotope's tabulated quadrupole moment Q (Stone, IAEA, INDC(NDS)-0833, 2021). A site's number counts its element's sites in the structure's order. The gradients are calculated with harder PAW data than usual, which can change the gradients at elements other than Pa by about a tenth.", "Spin–orbit coupling is left out, which can move the gradients at and beside Pa. In our tests it moved some heavy elements' by next to nothing, and Bi's in Bi₂Se₃ by over half.", "The remaining notes are on the crystal's structure and ground state.", "Few compounds of Pa have been made, so a missing competing phase is likelier than usual.", "The gap in r²SCAN+rVV10 is typically 20 to 30% too narrow, by our tests.", "With spin–orbit coupling a gap in r²SCAN+rVV10 is usually too narrow, so it needn't be nearer the real one than the gap without."], "caution": "Some of these results are doubtful; see the notes after them.", "structure": {"cell": {"a": 15.954, "b": 6.768, "c": 9.183, "beta": 110.33}, "sites": [["Cs", "2a", 0, 0, 0], ["Cs", "4c", 0.1681, 0.6276, 0.3138], ["Cs", "4c", 0.2019, 0.6679, 0.8057], ["Pa", "2b", 0, 0.1977, 0.5], ["Se", "2b", 0, 0.5973, 0.5], ["Se", "4c", 0.1304, 0.1289, 0.3755], ["Se", "4c", 0.1301, 0.1716, 0.7926]], "relaxed_in": "r²SCAN+rVV10", "starting_structure": "a guess, made by putting other elements into another crystal's structure, and relaxing or resizing it with learned potentials"}, "values": {"sites": {"Cs1": {"Vzz_1e21_V_per_m2": -15.2, "asymmetry": 0.99, "isotope": "133Cs", "quadrupole_coupling_size_MHz": 1.26, "highest_NQR_line_MHz": 0.242}, "Cs2": {"Vzz_1e21_V_per_m2": 11.1, "asymmetry": 0.53, "isotope": "133Cs", "quadrupole_coupling_size_MHz": 0.924, "highest_NQR_line_MHz": 0.192}, "Cs3": {"Vzz_1e21_V_per_m2": 8.88, "asymmetry": 0.25, "isotope": "133Cs", "quadrupole_coupling_size_MHz": 0.737, "highest_NQR_line_MHz": 0.157}, "Pa": {"Vzz_1e21_V_per_m2": 49.6, "asymmetry": 0.1, "Vzz_axis": "along b (towards a neighbouring Se)"}, "Se1": {"Vzz_1e21_V_per_m2": -2.34, "asymmetry": 0.05}, "Se2": {"Vzz_1e21_V_per_m2": 3.35, "asymmetry": 0.46}, "Se3": {"Vzz_1e21_V_per_m2": -2.79, "asymmetry": 0.71}}}, "ground_state": {"method": "r²SCAN+rVV10", "program": "dft", "energy_above_hull_meV_per_atom": 14, "magnetic_order": "none"}, "notes_on_the_results": {"notes": ["Where the asymmetry is near 1, Vzz's sign and axis say little.", "The remaining notes are on the crystal's structure and ground state.", "The crystal's relaxation moved far from the starting structure."]}, "run_times": {"this_property": ["r²SCAN+rVV10 single point with electric field gradients (11 atoms, 100 k-points, 800 eV cutoff): 1.9 min on 16 vCPUs (Intel Xeon)."]}}